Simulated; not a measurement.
{"fragment": "TaHF4", "formula": "TaHF4", "face": "Al₃Ta(110)", "about": "Part of a network of reactions for the thermal atomic layer deposition of Al3Ta on itself. The slab was cut from the crystal at rev-vdW-DF2's lattice (a = 3.846, c = 8.550 Å), and is 8.1 Å thick, with its lowest 57% of atoms held and Al outermost. In rev-vdW-DF2 it had the lowest surface energy of 23 endings of 9 low-index faces that aren't polar, each in its smallest cell, at chemical potentials midway between those of the film's equilibria with its two neighbouring solids. In rev-vdW-DF2's tests of this slab with Cl, CO and an adatom, a finer k-mesh than the energies' moved an energy of adsorption by up to 0.01 eV (0.7%), a wider cell (where the site was the same) by 0.01 eV (0.6%), and more held layers by 0.04 eV (2.3%), where the percentages are of those energies' mean size.", "method": "Plane-wave PAW DFT. rev-vdW-DF2 made the structures and vibrations, from starts that learned potentials proposed, and r²SCAN+rVV10, optB88-vdW and RPBE are single points on those structures. optB88-vdW is close kin to rev-vdW-DF2, so their agreement shows little, and RPBE has no dispersion, so it binds large fragments too weakly. A star marks what is adsorbed. Each fragment is alone in its cell on a clean face, where a film that grows is crowded and rough. Energies are electronic, with no zero-point energy unless they say so. The slab is Al66Ta18, with its lowest 48 atoms held, in a cell of 1.40 nm² by 25 Å, with a dipole correction. Its k-mesh is 2×2 shifted for structures and 3×3 for energies, which are extrapolated from a Gaussian smearing of 0.2 eV. Each energy had a search for lower electronic states. rev-vdW-DF2's also tested for a magnet, and the other methods have spin only where it found one. Free molecules and solids were relaxed in rev-vdW-DF2 too, in cells and meshes of their own, and each method has one cutoff for them and the slab. Atoms count as bonded within 1.22 times the sum of their covalent radii plus 0.1 Å, and hollows of different stacking aren't told apart. Wavenumbers are with the slab held still, so by the reduced mass the stretch of a bond to one of its atoms is too low, by up to about half where that atom is much the lighter.", "search": "The learned potential PET-MAD relaxed 112 starts, which were made by docking it at random sites. It then tried 96 changes to the lowest. Another learned potential relaxed 144 more starts. DFT relaxed 4 of the proposed structures.", "known_errors": ["Against 9 binding energies of H, O and small molecules on Ru, Rh and Ir, derived from measurements, the mean absolute error was 0.33 eV (29% of the mean size) in rev-vdW-DF2, 0.49 (43%) in r²SCAN+rVV10, 0.33 (29%) in optB88-vdW and 0.29 (25%) in RPBE. In rev-vdW-DF2, all of them were too strong. RPBE's error is mostly that of NH₃ and two alkanes, which it binds too weakly or not at all. In rev-vdW-DF2, 7 differences between them of over 0.2 eV (0.61 on average) were 25% off, and 100% had the right sign. So rev-vdW-DF2 missed our pass mark (0.2 eV and 25%, with differences under 50% off and 85% right in sign). Trends between faces are barely tested. No measured case had a halogen, a precursor or a large ligand, or was on Mo or a compound.", "In all 26 whole reactions that were checked against tabulated enthalpies (of metal halides, carbonyls and RuO₄), all four methods put the way from the gaseous precursor to the film too far uphill, by a mean 1.6 to 1.9 eV a molecule (47% to 57% of the mean size). Their spread doesn't show this error, and how it's shared among the steps is unknown.", "A random 75 early fragments were searched again, about three times as hard and from another seed. In rev-vdW-DF2 that found a state over 0.1 eV lower (3% of a mean formation energy) in 6 of them, by at most 0.8 eV. The larger ones among them had had about 50 to 65 starts on PET-MAD, where later ones have 112."], "first_starts_that_became_something_else_on_PET-MAD": {"TaHF3* + F*": 8}, "formation_energy_eV": {"reaction": "Ta(solid) + 4 HF(g) → TaHF4* + 1.5 H2(g)", "rev-vdW-DF2": -6.21, "r²SCAN+rVV10": -6.78, "optB88-vdW": -6.65, "RPBE": -5.06, "range": "1.72 eV, 28% of their mean size (0.57 eV without RPBE)", "signs": "agree"}, "in_rev-vdW-DF2": {"bonded": "Ta to 4 Al and 1 Ta; F to 1 Al (×3); H to 1 Al", "bonds_to_the_slab_Å": {"Ta1–Ta(s)": [2.7], "Ta1–Al(s)": [2.86, 2.95, 3.02, 3.06], "F2–Al(s)": [1.92], "F3–Al(s)": [1.92], "F5–Al(s)": [1.8], "H6–Al(s)": [1.72]}, "own_bonds_Å": {"Ta1–F2": 2.08, "Ta1–F3": 2.1, "Ta1–F4": 1.92, "Ta1–F5": 2.2, "Ta1–H6": 1.91}, "bader_charge_e": -2.24, "bader_charges_e": {"Ta1": 1.61, "F2": -0.83, "F3": -0.83, "F4": -0.68, "F5": -0.86, "H6": -0.65}, "work_function_eV": {"clean": 4.01, "with_it": 4.29}, "d_band_centre_of_the_bonded_atoms_when_clean_eV": 0.47, "largest_move_of_a_slab_atom_Å": 0.16, "poses_and_their_eV_above_it_on_the_structures_mesh": [["Ta to 4 Al and 1 Ta; F to 1 Al (×3); H to 1 Al", 0.0], ["Ta to 4 Al and 1 Ta; F to 1 Al (×4)", 0.16], ["Ta to 4 Al and 1 Ta; F to 1 Al (×3); H to 1 Al", 0.18]], "structure_Å": "Ta1 0.00 0.00 1.48; F2 1.57 -1.31 1.85; F3 1.61 1.30 1.84; F4 -1.77 -0.06 2.22; F5 -0.72 2.06 1.78; H6 -0.59 -1.81 1.61; Ta(s) 0.22 0.05 -1.21; Al(s) -1.17 2.30 0.05; Al(s) 1.71 -2.07 0.09; Al(s) 1.72 2.13 0.11; Al(s) -1.15 -2.18 0.03"}, "run_times": ["a search for a fragment's poses with the learned potential PET-MAD (90 atoms): 616 s on 16 vCPUs (AMD EPYC).", "relaxations with a learned potential, and not DFT (90 atoms): 32 s on one shared H100.", "rev-vdW-DF2 relaxation of a slab, 5 runs (84 to 90 atoms): 35 to 400 s each on 16 vCPUs (AMD EPYC, Intel Xeon).", "rev-vdW-DF2 single point on a slab, with a search for lower electronic states, 3 runs (84 to 90 atoms): 18 to 240 s each on 16 vCPUs (AMD EPYC).", "r²SCAN+rVV10 single point on a slab, with a search for lower electronic states, 2 runs (84 to 90 atoms): 126 to 133 s each on 16 vCPUs (AMD EPYC).", "optB88-vdW single point on a slab, with a search for lower electronic states, 2 runs (84 to 90 atoms): 29 to 68 s each on 16 vCPUs (AMD EPYC, Intel Xeon).", "RPBE single point on a slab, with a search for lower electronic states, 2 runs (84 to 90 atoms): 28 to 39 s each on 16 vCPUs (AMD EPYC).", "rev-vdW-DF2 force constants of an adsorbate by finite differences in the DFT code (90 atoms): 1,113 s on 16 vCPUs (Intel Xeon)."]}